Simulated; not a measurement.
{"formula": "PtF5", "space_group": "C2/c", "property": "magnetic ordering temperature, exchange couplings and magnons", "method": {"name": "r²SCAN+rVV10 fit to collinear orders' energies, with a classical Monte Carlo", "program": "The DFT code and UppASD 6.0.2", "known_error": "On insulators in our tests, it came within a quarter of the measured ordering temperature for 8 of 17, and was mostly too high."}, "notes": ["The couplings are from the energies of collinear orders, with the relaxed crystal held. 17 runs were made, in cells of up to 24 atoms. The k-meshes have 60 to 120 points.", "The magnons are from linear spin-wave theory without anisotropy.", "The Curie–Weiss temperature is much rougher than an ordering temperature, and can have the wrong sign where couplings compete.", "A coupling's neighbours are the number of such pairs that an atom of its first site has, on average.", "With the same couplings, quantum spins S would have mean-field and Curie–Weiss temperatures (S + 1)/S times as large as these classical ones.", "The values leave out spin–orbit coupling.", "The remaining notes are on the crystal's structure and ground state.", "Without a U, the gap in r²SCAN+rVV10 of a compound with moments on an open d shell can be several times too narrow.", "The magnetic orders were compared without spin–orbit coupling, which is strong on Pt, and can change which is lowest.", "r²SCAN+rVV10 can choose the wrong magnetic order, or give one to a crystal that really has none."], "caution": "The crystal's structure or ground state is in some doubt; see the notes after the results.", "values": {"neel_temperature_K": 13, "mean_field_temperature_K": 19, "curie_weiss_temperature_K": -1.4, "model_keeps_the_order": true, "magnon_bandwidth_meV": 14, "fastest_magnon_speed_km_per_s": 3.8, "slowest_magnon_speed_km_per_s": 1.6, "mean_spins_with_what_they_induce_μB": {"Pt": 1.0}, "chief_couplings": [{"pair": "Pt–Pt", "distance_Å": 3.55, "neighbours": 2, "spins": "parallel", "J_meV": 0.51}, {"pair": "Pt–Pt", "distance_Å": 4.83, "neighbours": 2, "spins": "parallel", "J_meV": 0.59}, {"pair": "Pt–Pt", "distance_Å": 5.28, "neighbours": 2, "spins": "opposed", "J_meV": -1.22}, {"pair": "Pt–Pt", "distance_Å": 5.28, "neighbours": 2, "spins": "opposed", "J_meV": -0.09}, {"pair": "Pt–Pt", "distance_Å": 6.0, "neighbours": 4, "spins": "parallel", "J_meV": 0.02}]}, "structure": {"cell": {"a": 9.4, "b": 4.832, "c": 7.105, "beta": 112.1}, "sites": [["Pt", "4a", 0, 0, 0], ["F", "4e", 0, 0.178, 0.25], ["F", "8f", 0.0933, 0.319, 0.9492], ["F", "8f", 0.1943, 0.1494, 0.6447]], "relaxed_in": "r²SCAN+rVV10", "starting_structure": "a calculated one from the Alexandria database"}, "ground_state": {"method": "r²SCAN+rVV10", "program": "dft", "energy_above_hull_meV_per_atom": 15, "magnetic_order": "antiferromagnetic"}, "notes_on_the_results": {"notes": ["They are fitted to E = −Σ J e·e over pairs of unit vectors, so a positive J favours parallel spins. There are 7 couplings, out to 7.1 Å, which take in those of longer bonds. Of the couplings, 2 are too small to tell from none, and taken as none. The fit misses the energies by 0.02 meV per spin, where those energies span 3.7 meV per spin.", "All of one atom's couplings add up to: Pt +4.88 meV. In such a sum each counts as positive where it favours this order. In the model, parallel spins lie 2.6 meV per spin above this order, with the structure held.", "In the model this order is stable against every small turn, so no spiral, canting or other order lies lower.", "The remaining notes are on the crystal's structure and ground state.", "Another structure of this formula, one from the Materials Project in space group P2_1/c, lies 11 meV per atom below the crystal."]}, "run_times": {"this_property": ["r²SCAN+rVV10 single point, 16 runs (spin-polarised): from 5 s (24 atoms, 60 k-points) to 19 s (24 atoms, 72 k-points) on 16 vCPUs (AMD EPYC), summing to 3.2 min.", "UppASD, classical Heisenberg Monte Carlo temperature scan with the model's ground state and spin waves (4 spins and 24 couplings per cell, supercells of some thousands of spins): 23 s on 16 vCPUs (AMD EPYC).", "Together these used 58 vCPU-minutes."]}}